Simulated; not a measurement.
{"material": "amorphous La₄₅Te₅₅ oxide", "nominal_atomic_percent": {"La": 16.22, "O": 63.96, "Te": 19.82}, "how_its_cells_were_made": "The learned potential PET-MAD-S 1.6 cooled 6 melts of about 99 atoms (starting temperature 3400 to 3800 K) at 75 to 83 K/ps, with its pressure corrected to DFT's, to 45% of their starting temperature, and then to 300 K in a few ps. VASP, in r²SCAN+rVV10 without spin, then relaxed each glass's atoms and volume at 0 K. Springs kept the hot anions from pairing. So fast a quench leaves more disorder than a real glass has, and the composition may really crystallise or unmix.", "cell": "Number 4 of 6. One cell's values scatter about the glass's.", "atoms_in_the_cell": {"La": 16, "O": 64, "Te": 20}, "structure": {"method": "A learned potential's quench, last relaxed in r²SCAN+rVV10 by our DFT code.", "cubic_cell_side_angstrom": 11.934, "positions_angstrom": {"La": [[4.88, 10.76, 6.33], [8.29, 1.08, 8.65], [8.03, 4.51, 2.86], [9.93, 3.71, 11.3], [8.09, 9.04, 8.05], [3.75, 1.39, 9.11], [6.84, 8.87, 3.16], [5.16, 0.58, 2.93], [3.23, 9.24, 3.18], [3.25, 8.89, 8.77], [6.15, 2.71, 11.87], [1.76, 5.23, 7.33], [6.1, 2.89, 5.84], [5.67, 10.97, 11.1], [10.41, 2.78, 5.45], [8.48, 4.91, 8.07]], "O": [[4.06, 2.37, 4.24], [4.59, 3.56, 10.32], [0.44, 10.11, 0.98], [3.91, 2.0, 1.03], [1.31, 7.59, 7.71], [1.92, 2.59, 10.44], [7.79, 11.44, 3.33], [3.66, 3.9, 7.83], [6.09, 1.11, 9.98], [2.28, 5.41, 9.8], [8.15, 2.61, 6.68], [5.8, 4.74, 4.29], [9.37, 2.38, 3.43], [0.23, 4.49, 11.59], [10.21, 7.73, 7.99], [5.83, 4.53, 1.6], [4.27, 10.97, 8.62], [2.55, 9.57, 6.42], [4.72, 8.68, 10.65], [7.96, 7.07, 6.66], [1.57, 1.2, 7.8], [10.58, 8.4, 10.72], [9.15, 5.6, 1.0], [0.02, 3.56, 7.63], [10.2, 6.02, 3.33], [6.55, 0.49, 0.92], [7.34, 11.26, 7.28], [7.75, 9.69, 5.31], [4.67, 6.85, 2.63], [6.32, 0.53, 5.25], [2.56, 5.04, 5.03], [0.14, 3.99, 4.42], [6.24, 4.19, 8.01], [6.91, 2.21, 2.98], [7.58, 4.8, 10.78], [10.0, 5.74, 9.86], [9.15, 4.99, 5.56], [7.73, 6.81, 3.98], [0.27, 1.29, 4.71], [2.64, 0.13, 5.12], [5.17, 9.11, 1.32], [2.03, 7.71, 4.57], [4.26, 1.45, 6.74], [3.35, 0.02, 11.09], [9.24, 0.7, 10.92], [1.58, 9.22, 10.43], [2.62, 8.36, 1.01], [9.77, 10.81, 8.97], [4.99, 8.26, 4.99], [7.3, 6.98, 9.27], [10.7, 1.12, 7.3], [8.36, 2.89, 0.93], [0.18, 6.38, 5.67], [10.7, 10.85, 4.66], [3.81, 6.76, 7.38], [6.52, 7.09, 0.29], [1.01, 10.67, 3.62], [5.68, 8.65, 7.51], [7.8, 10.09, 10.56], [3.26, 11.41, 1.85], [11.36, 8.48, 3.16], [8.92, 8.36, 1.88], [5.03, 10.44, 3.85], [9.33, 3.09, 9.25]], "Te": [[8.37, 1.24, 2.13], [9.58, 10.77, 10.83], [10.25, 7.06, 1.74], [11.2, 7.18, 9.44], [4.77, 4.89, 9.0], [8.04, 11.57, 5.34], [1.02, 8.4, 6.01], [9.2, 6.86, 5.18], [1.0, 5.6, 4.1], [2.55, 0.74, 0.68], [2.8, 1.97, 5.58], [11.9, 1.89, 8.52], [11.19, 10.29, 2.81], [4.54, 4.98, 2.9], [0.97, 8.53, 0.08], [4.64, 7.61, 0.29], [0.55, 11.54, 5.38], [2.05, 4.26, 11.28], [5.43, 7.12, 6.39], [7.95, 6.65, 11.02]]}}, "density": {"method": "The volume that VASP's r²SCAN+rVV10 gave after the learned potential's quench.", "known_error": "It was 4% from the measured density (root mean square) in 45 oxide glasses and dense films.", "g_per_cm3": 5.66}, "thermal_conductivity": {"method": "Calculated by the harmonic theory of Allen and Feldman, in r²SCAN+rVV10 without spin, by our plane-wave PAW DFT code. That relaxed the cell's atoms again at its volume, to 0.003 eV/Å, and found its force constants by perturbation theory, at 500 eV and Γ. They were interpolated to 4×4×4 wavevectors, with the long-ranged forces of the Born charges. A mode's diffusivity sums its couplings to the others by the heat flux, and we gave that sum's delta function a Gaussian's standard deviation of 0.81 meV, which is four spacings of the lower half of the modes. The modes have Bose–Einstein statistics, and the structure is frozen at every temperature. Anharmonicity, the long free paths of sound waves, any electrons' heat and a film's interfaces are left out.", "known_error": "It usually reads low, and it failed its check on films. For about 55 bulk oxide glasses at room temperature, it gave a median 0.8 of the measured value, and 0.65 to 1.1 for eight in ten. About a quarter of those were measured as diffusivities, which we multiplied by our own heat capacities. For 19 oxide and nitride films the median was 0.8 too, but that range was 0.5 to 1.6, and it predicted the changes between one laboratory's films no better than assuming none. In–Zn and In–Ga–Zn oxides read 0.45 to 0.75, and no oxide of Hf or Zr could be checked. Other temperatures are nearly unchecked, and the cold values can be much lower still, as Si₃N₄'s was at 100 K.", "at_300_k_w_per_m_k": 0.508, "along_x_y_and_z_at_300_k_w_per_m_k": [0.468, 0.514, 0.542], "by_temperature_w_per_m_k": {"100 K": 0.315, "150 K": 0.394, "200 K": 0.447, "250 K": 0.483, "300 K": 0.508, "400 K": 0.539, "500 K": 0.556, "600 K": 0.566}}, "dielectric_response": {"method": "Perturbation theory in r²SCAN+rVV10 by our DFT code, on a shifted 2×2×2 mesh, with the ions' part from the harmonic modes at Γ. One soft mode can dominate that part in a cell.", "known_error": "These weren't themselves checked against measurements. In 356 oxide cells both constants were a median 2% above those of a method in VASP, whose static constant erred by about 25% against measured oxides. That one was 1.6 to 1.8 times too high for five of nine films with much La or Zr, and only 0.4 to 0.6 of the four highest measured constants, those of Nb₂O₅, SrTa₂O₆, LaLuO₃ and a bismuth borate.", "electronic_dielectric_constant": 4.08, "static_dielectric_constant": 19.7, "mean_born_charges_e": {"La": 4.23, "O": -2.2, "Te": 3.66}}, "run_times": ["r²SCAN+rVV10 relaxation, perturbation theory with a field and Allen–Feldman sums in our DFT code (100 atoms): 720 s on 16 vCPUs (AMD EPYC)."]}